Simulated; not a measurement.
{"formula": "CaPtGa3", "space_group": "Cmcm", "property": "relaxed structure and formation energy", "method": {"name": "r²SCAN", "program": "our DFT code", "known_error": "On alloys and other crystals with few anions or none in our tests, it missed measured formation enthalpies by 0.05 eV per atom and volumes by 1.5% on average. Its competing phases and elements may have used any of our builds. Put on one zero, their energies agreed within 0.13 meV per atom in nine of ten, but about one magnetic run in fifty ended in another state."}, "notes": ["A learned potential took the relaxation's first steps, and DFT finished it. No distortion of lower symmetry was looked for, except any that an order of spins or orbitals brings, so the crystal may be unstable against one.", "The values with spin–orbit coupling rest on a further run, with no atom moved. All the others leave it out. In our tests on six compounds, our DFT code and VASP differed by 0.01 eV per atom on average in the coupling's effect on the formation energy.", "The hull is built from a list of measured and predicted phases of these elements, in the same method. Most of those were relaxed by a learned potential and then loosely by DFT, which in a few left the potential's cell as it was.", "In our tests the cohesive energies of 22 transition metals missed by 0.4 eV per atom on average, and a compound carries its elements' errors in proportion.", "The states at the Fermi level are averaged over about 0.1 eV.", "A label such as Ga1 counts that element's sites, in the structure's order.", "The formation energy is relative to fcc Ca, fcc Pt and α-Ga."], "caution": "Some of these results are doubtful; see the notes after them.", "structure": {"cell": {"a": 6.267, "b": 10.354, "c": 5.869}, "sites": [["Ca", "4c", 0, 0.2342, 0.25], ["Pt", "4c", 0, 0.8949, 0.25], ["Ga", "4c", 0, 0.6602, 0.25], ["Ga", "8e", 0.2778, 0, 0]], "relaxed_in": "r²SCAN", "before_relaxation": {"source": "a guess, made by putting other elements into another crystal's structure, and relaxing or resizing it with learned potentials", "space_group": "Cmcm", "cell": {"a": 6.238, "b": 10.389, "c": 5.916}, "sites": [["Ca", "4c", 0, 0.237, 0.25], ["Pt", "4c", 0, 0.896, 0.25], ["Ga", "4c", 0, 0.661, 0.25], ["Ga", "8e", 0.2753, 0, 0]]}}, "values": {"formation_energy_eV_per_atom": -0.751, "energy_above_hull_meV_per_atom": 0, "cohesive_energy_eV_per_atom": 4.01, "band_gap_eV": 0.0, "states_at_fermi_level_per_eV_per_atom": 0.24, "unenhanced_sommerfeld_coefficient_mJ_per_K2_per_mol_of_atoms": 0.57, "density_g_per_cm3": 7.75, "volume_Å3_per_atom": 19.04, "magnetic_order": "none", "formation_energy_with_spin_orbit_eV_per_atom": -0.738, "band_gap_with_spin_orbit_eV": 0.0, "states_at_fermi_level_with_spin_orbit_per_eV_per_atom": 0.24, "dimensions_of_bonding": 3, "is_polar": false, "nearest_neighbours_Å": {"Pt–Ga": 2.43, "Ca–Ga": 3.13}, "neighbours": {"Ca": "12 Ga at 3.13 to 3.42 Å and 5 Pt (2 at 3.22, 1 at 3.51 and 2 at 3.55 Å)", "Pt": "5 Ga (1 at 2.43 and 4 at 2.52 Å) and 5 Ca (2 at 3.22, 1 at 3.51 and 2 at 3.55 Å)", "Ga1": "1 Pt at 2.43 Å, 4 Ga at 2.62 Å and 4 Ca (2 at 3.13 and 2 at 3.23 Å)", "Ga2": "2 Pt at 2.52 Å, 5 Ga (2 at 2.62, 1 at 2.79 and 2 at 2.93 Å) and 4 Ca (2 at 3.33 and 2 at 3.42 Å)"}, "shortest_distances_of_other_pairs_Å": {"Pt–Pt": 3.65}, "lowest_mixture_of_other_formulas": [{"formula": "Ca2Pt3Ga9", "space_group": "Cmcm", "share_of_atoms": 0.467, "formation_energy_eV_per_atom": -0.697, "structure_is_by_analogy": true}, {"formula": "Ca2Pt3Ga5", "space_group": "Ibam", "share_of_atoms": 0.333, "formation_energy_eV_per_atom": -0.875, "structure_is_by_analogy": true}, {"formula": "CaGa2", "space_group": "P6_3/mmc", "share_of_atoms": 0.2, "formation_energy_eV_per_atom": -0.601, "structure_is_from": "the Materials Project"}], "energy_above_that_mixture_meV_per_atom": -14}, "notes_on_the_results": {"notes": ["Learned potentials relaxed some other structures of this formula and put them higher, and DFT didn't calculate them, so one may still be lower. The nearest is in space group I4mm, and is estimated to lie about 15 meV per atom higher.", "The relaxed crystal is itself among the listed phases, one built by analogy with a form of EuPdGa₃.", "No moments survive from a start with parallel spins."]}, "run_times": {"relaxation_and_ground_state": ["The learned potential PET-MAD, first guess at the structure, which DFT may not use (10 atoms): 20 s on 4 vCPUs (AMD EPYC).", "Our DFT code, r²SCAN single point, 4 runs (10 atoms): from 5 s (180 k-points, light settings) to 12 s (448 k-points) on 4 vCPUs (AMD EPYC), summing to 37 s.", "Our DFT code, r²SCAN relaxation, 2 runs (10 atoms): 9 s (192 k-points, 5 steps) and 11 s (448 k-points, 4 steps) on 16 vCPUs (AMD EPYC).", "Our DFT code, r²SCAN single point with band energies (10 atoms, 240 k-points, bands at 211 k-points): 17 s on 16 vCPUs (AMD EPYC).", "Our DFT code, r²SCAN single point with density of states (10 atoms, 90 k-points, 720-point k-mesh for the density of states): 10 s on 16 vCPUs (AMD EPYC).", "Our DFT code, r²SCAN+SOC single point with density of states (10 atoms, 90 k-points, 720-point k-mesh for the density of states): 36 s on 16 vCPUs (AMD EPYC).", "Together these used 26 vCPU-minutes."]}}